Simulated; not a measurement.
{"reaction": "PH2(tBu) → PH3 + Me2C=CH2", "what": "β-Hydride elimination from tBu in (tert-butyl)phosphine, in the gas", "ligands": {"tBu": "tert-butyl"}, "about": "Each species is calculated as one uncharged molecule in vacuum, in its lowest form found, whatever its form in a real solid, liquid or vapour. Molecules are chosen to fill series, and some have never been made.", "series": ["β-Hydride elimination from tBu in MH2(tBu), in the gas", "β-Hydride elimination from X in PH2X, in the gas"], "method": {"program": "The DFT code, in Gaussian basis sets, with all electrons and scalar relativity (X2C).", "structures": "Shapes, conformers and spins were searched with the learned potential OrbMol-v2. The lowest few of each spin were then relaxed in PBE0-D3(BJ), which also gave the harmonic vibrations. That used x2c-TZVPPall on C and H, and the energies' basis on other atoms.", "energies": "Single points on those structures, each with a search for lower electronic states, in x2c-TZVPPall (quadruple zeta from K on) with added diffuse functions, and with no counterpoise correction. Open shells are unrestricted, and so is a singlet where that lowers it. Each species has the spin that is lowest in ωB97M-V, which is the main method. ωB97M(2) is a double hybrid.", "CCSD(T)": "On restricted Hartree–Fock orbitals, in x2c-TZVPPall, plus MP2's change on going to x2c-QZVPPall with added diffuse functions. Hf to Hg instead have cc-pwCVTZ-PP and cc-pwCVQZ-PP, with core potentials. The valence is correlated, with any shells just under it, and the rest is frozen. It isn't extrapolated to a complete basis.", "thermal_terms": "An ideal gas at 1 bar, of rigid rotors with PBE0-D3(BJ)'s unscaled harmonic vibrations. The entropy of modes under about 100 cm⁻¹ is damped by Grimme's formula. Only one conformer counts, so entropies and free energies of floppy molecules are rough. All the methods share these terms, and the spin–orbit shift.", "charges_and_bond_orders": "Intrinsic charges and spin populations come from the DFT code's own form of intrinsic atomic orbitals, and bond orders are Wiberg–Mayer indices in similar orbitals.", "spin_orbit_coupling": "Only degenerate radicals' first-order lowering is counted, from their PBE0 orbitals, or for a free atom from the DFT code's built-in PBE atom."}, "check_against_measurements": "This kind of step is unchecked, as the check had no such case. On 16 measured enthalpies of reductive elimination (of H2, CH4, SiH4 or a halogen, mostly from groups 13 and 14), ωB97M-V is off by a mean of 11 kJ/mol (3.7%), and passes the marks that were set beforehand.", "check_of_the_search": "Of 139 random reactions that were searched again, with 2.5 times the effort and other random starts, 0 of 263 species and 2 of 32 saddles came out over 4 kJ/mol lower. The largest fall in a barrier was 41 kJ/mol (13%). The reaction enthalpies moved by a mean of 0.1 kJ/mol (0.04%). That leaves out 1 whose repeat hadn't ended.", "products_less_reactants": {"enthalpy_at_298_K_kJ_per_mol": {"ωB97M-V": 83.7, "PBE0-D3(BJ)": 91.9, "r²SCAN-D4": 82.9, "ωB97M(2)": 86.9, "CCSD(T)": 83.3}, "agreement": "The 5 values agree on its sign. They span 9 kJ/mol, or 11% of ωB97M-V's.", "its_parts_kJ_per_mol": {"ωB97M-V electronic energy": 98.7, "spin–orbit shift": 0.0, "PBE0-D3(BJ) zero-point energy": -19.5, "heating to 298 K": 4.5}, "PBE0-D3(BJ)_entropy_at_298_K_J_per_mol_K": 159, "ωB97M-V_Gibbs_energy_at_1_bar_kJ_per_mol": {"298 K": 36, "500 K": 5, "700 K": -26}, "D3(BJ)_dispersion's_part_of_PBE0's_value_kJ_per_mol": 13.2}, "barrier": {"path": "One step, in the reactant's spin, in which a hydrogen moves from the ligand's β carbon to the centre, through a four-membered ring. No other mechanism was searched, and one may be faster.", "search": "It's the lowest found in 16 tries with the learned potential OrbMol-v2, refined in PBE0-D3(BJ). It was followed downhill to both sides in PBE0-D3(BJ) too.", "check_against_measurements": "This reaction counts as unchecked, as the check had too few cases like it. A check on 9 measured activation energies (of β-hydride elimination from alkyls of B, Al and Ga, and of the decay of SiH4, Si2H6 and GeH4) missed its marks, as only 5 gave a saddle in PBE0. With ωB97M-V added for such saddles, 9 of the same cases give one, and ωB97M-V is off by a mean of 10 kJ/mol (6.3%), and most on Si2H6, whose saddle lies under its products. Its changes between like molecules are 83% off, and too few are clear for a verdict.", "from_the_separate_reactants_to_the_saddle_without_tunnelling": {"enthalpy_at_298_K_kJ_per_mol": {"ωB97M-V": 289.4, "PBE0-D3(BJ)": 262.6, "r²SCAN-D4": 243.2, "ωB97M(2)": 290.2, "CCSD(T)": 274.1}, "agreement": "The 5 values agree on its sign. They span 47 kJ/mol, or 16% of ωB97M-V's.", "its_parts_kJ_per_mol": {"ωB97M-V electronic energy": 307.7, "spin–orbit shift": 0.0, "PBE0-D3(BJ) zero-point energy": -19.0, "heating to 298 K": 0.7}, "PBE0-D3(BJ)_entropy_at_298_K_J_per_mol_K": 15, "ωB97M-V_Gibbs_energy_at_1_bar_kJ_per_mol": {"298 K": 285, "500 K": 282, "700 K": 280}, "D3(BJ)_dispersion's_part_of_PBE0's_value_kJ_per_mol": 1.8}, "saddle_in_PBE0-D3(BJ)": {"imaginary_wavenumber_cm⁻¹": 947, "breaking": [{"bond": "C–H", "length_Å": 1.283, "order": 0.53}, {"bond": "P–C", "length_Å": 2.736, "order": 0.49}], "forming": [{"bond": "P–H", "length_Å": 1.774, "order": 0.43}], "moving_hydrogen's_intrinsic_charge_e": 0.15, "centre's_intrinsic_charge_e": -0.17, "atoms_Å": "P 0.000 0.000 0.000; H 0.791 -0.930 0.771; H 0.652 1.107 0.598; C -1.539 3.047 0.486; C -1.595 2.118 -0.676; C -0.579 2.118 -1.651; C -2.893 1.446 -0.955; H -2.106 3.958 0.244; H -1.996 2.616 1.377; H -0.519 3.349 0.719; H 0.152 2.921 -1.601; H -0.880 1.850 -2.662; H 0.135 1.083 -1.398; H -2.773 0.610 -1.643; H -3.371 1.088 -0.044; H -3.580 2.166 -1.423"}}, "rates": {"method": "Transition-state theory for this one path, with no tunnelling or recrossing. It's capped where the step or its reverse would outrun the collisions of hard spheres 5 Å across. It's the forward rate alone, in the high-pressure limit, so a small molecule at a reactor's pressure can be far slower, and a surface far faster. The rates aren't checked against measurements, and an error of 10 kJ/mol changes one 8-fold at 300 °C. The methods share their entropies, whose error can be tenfold too, and isn't in the spread.", "200 °C": {"log10_of_the_rate_per_s": {"ωB97M-V": -18.2, "PBE0-D3(BJ)": -15.2, "r²SCAN-D4": -13.1, "ωB97M(2)": -18.3, "CCSD(T)": -16.5}, "spread_across_methods_in_powers_of_ten": 5.2, "in_ωB97M-V": {"set_by": "the saddle", "ΔH_kJ_per_mol": 290, "log10_of_the_prefactor_of_exp(−ΔH/RT)_per_s": 13.8}}, "300 °C": {"log10_of_the_rate_per_s": {"ωB97M-V": -12.6, "PBE0-D3(BJ)": -10.1, "r²SCAN-D4": -8.3, "ωB97M(2)": -12.6, "CCSD(T)": -11.2}, "spread_across_methods_in_powers_of_ten": 4.3, "in_ωB97M-V": {"set_by": "the saddle", "ΔH_kJ_per_mol": 290, "log10_of_the_prefactor_of_exp(−ΔH/RT)_per_s": 13.8}}, "400 °C": {"log10_of_the_rate_per_s": {"ωB97M-V": -8.6, "PBE0-D3(BJ)": -6.5, "r²SCAN-D4": -5.0, "ωB97M(2)": -8.6, "CCSD(T)": -7.4}, "spread_across_methods_in_powers_of_ten": 3.7, "in_ωB97M-V": {"set_by": "the saddle", "ΔH_kJ_per_mol": 289, "log10_of_the_prefactor_of_exp(−ΔH/RT)_per_s": 13.9}}}, "species": [{"species": "PH2(tBu)", "name": "(tert-butyl)phosphine", "formula": "C4H11P", "spin": "singlet", "starts_relaxed": {"by the learned potential": 24, "by DFT, until clearly higher": 1}, "in_PBE0-D3(BJ)": {"bonds_to_the_centre": [{"ligand": "H", "count": 2, "distances_Å": {"P–H": 1.422}, "bond_order": 0.98, "relaxed_force_constant_N_per_m": 327, "ligand's_intrinsic_charge_e": -0.02}, {"ligand": "tBu", "count": 1, "distances_Å": {"P–C": 1.873}, "bond_order": 0.95, "relaxed_force_constant_N_per_m": 247, "ligand's_intrinsic_charge_e": -0.12}], "angles_degrees": {"C–P–H": [97], "H–P–H": [93]}, "centre's_charge_e": {"intrinsic": 0.15, "Bader": 1.43}, "dipole_moment_D": 1.31, "highest_filled_level_eV": -7.04, "orbital_gap_eV": 6.76, "zero_point_energy_kJ_per_mol": 365.6, "entropy_at_298_K_J_per_mol_K": 341, "strongest_harmonic_infrared_bands_[cm⁻¹,km/mol]": [[2382, 55], [2392, 66], [3029, 58], [3105, 68], [3122, 57]], "atoms_Å": "P 0.000 0.000 0.000; H -0.574 -0.154 1.292; H 1.182 0.602 0.512; C -0.849 2.626 0.632; C -0.889 1.579 -0.472; C -0.212 2.119 -1.729; C -2.335 1.204 -0.786; H -1.380 3.530 0.316; H -1.325 2.260 1.544; H 0.177 2.906 0.877; H -0.732 3.017 -2.077; H -0.227 1.387 -2.539; H 0.829 2.390 -1.537; H -2.393 0.454 -1.577; H -2.845 0.808 0.095; H -2.886 2.089 -1.119"}}, {"species": "PH3", "name": "phosphine", "formula": "H3P", "spin": "singlet", "starts_relaxed": {"by the learned potential": 16, "by DFT, until clearly higher": 3}, "in_PBE0-D3(BJ)": {"bonds_to_the_centre": [{"ligand": "H", "count": 3, "distances_Å": {"P–H": 1.419}, "bond_order": 1.0, "relaxed_force_constant_N_per_m": 334, "ligand's_intrinsic_charge_e": 0.01}], "angles_degrees": {"H–P–H": [93]}, "centre's_charge_e": {"intrinsic": -0.03, "Bader": 1.5}, "dipole_moment_D": 0.63, "highest_filled_level_eV": -7.89, "orbital_gap_eV": 7.65, "zero_point_energy_kJ_per_mol": 62.8, "entropy_at_298_K_J_per_mol_K": 210, "strongest_harmonic_infrared_bands_[cm⁻¹,km/mol]": [[1002, 17], [1131, 22], [2407, 29], [2418, 100]], "atoms_Å": "P 0.000 0.000 0.000; H 1.240 -0.593 -0.353; H 0.581 1.280 0.195; H 0.134 -0.353 1.368"}}, {"species": "Me2C=CH2", "name": "isobutene", "formula": "C4H8", "smiles": "C=C(C)C", "spin": "singlet"}], "run_times": ["search over shapes, conformers and spins, with the learned potential OrbMol-v2, 3 runs (4 to 16 atoms): 12 to 23 s each on 4 vCPUs (AMD EPYC, Intel Xeon).", "PBE0-D3(BJ) relaxations and vibrations, in the DFT code, 3 runs (4 to 16 atoms): 8 to 125 s each on 4 vCPUs (AMD EPYC).", "single points in four functionals, with PBE0's charges and bond orders, in the DFT code, 4 runs (4 to 16 atoms): 10 to 199 s each on 4 vCPUs (AMD EPYC).", "CCSD(T) in a triple-zeta basis, and MP2 in a quadruple-zeta one, in the DFT code, 2 runs (16 atoms): 50 to 72 s each on 16 vCPUs (AMD EPYC).", "CCSD(T) in a triple-zeta basis, and MP2 in a quadruple-zeta one, in the DFT code (4 atoms): 3 s on 4 vCPUs (AMD EPYC).", "CCSD(T) in a triple-zeta basis, and MP2 in a quadruple-zeta one, in the DFT code (12 atoms): 16 s on 8 vCPUs (AMD EPYC).", "search for the saddle point, with the learned potential OrbMol-v2 (16 atoms): 221 s on 4 vCPUs (AMD EPYC).", "PBE0-D3(BJ) saddle search and vibrations, in the DFT code (16 atoms): 275 s on 4 vCPUs (AMD EPYC)."]}